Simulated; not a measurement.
{"formula": "PdSnTe4", "space_group": "P2/m", "property": "optical response and colour of a metal", "method": {"name": "r²SCAN+rVV10", "program": "dft", "known_error": "In our tests on 21 metals, its reflectance near 633 nm missed the measured one by 4 percentage points in the median, but by 19 to 28 in copper, TiN and AuAl₂, and in an earlier test by 38 in VN."}, "notes": ["The spectrum is that of independent particles, without local fields or spin–orbit coupling. The free electrons' damping isn't calculated, but taken as 0.1 eV. The transitions between bands are smeared by 0.1 eV, and their lifetimes, which would smooth peaks and dips, are left out.", "A reflectance is a flat surface's at normal incidence, and the colour is that of its mirror reflection in daylight. They and ε are means over polarisations. The film is free-standing and has that mean ε, and the sunlight is AM1.5G. The sphere is far smaller than the wavelength, and a value for a range is a mean over photon energy.", "Local fields would change ε most for light polarised perpendicular to its layers.", "The lowest plasmon is taken as the first energy at which ε₁ rises through zero with an ε₂ under 2, or under 5 if that zero is sharp. The strongest peak of energy loss can lie far higher. Over 8 eV ε₁ often grazes zero, so the plasmon can be many eV wide, and another zero could have counted. Its energy hasn't been tested against measurement."], "structure": {"cell": {"a": 5.469, "b": 4.167, "c": 7.209, "beta": 89.47}, "sites": [["Pd", "1a", 0, 0, 0], ["Sn", "1f", 0, 0.5, 0.5], ["Te", "2m", 0.2979, 0, 0.6892], ["Te", "2n", 0.2654, 0.5, 0.1424]], "relaxed_in": "r²SCAN+rVV10", "starting_structure": "a calculated one from the Alexandria database"}, "values": {"unscreened_plasma_energy_of_free_electrons_eV": 4.55, "least_unscreened_plasma_energy_over_polarisations_eV": 4.19, "polarisation_of_plasmon_and_onset": "in the direction in which the crystal conducts best", "lowest_plasmon_eV": 17.16, "interband_onset_eV": null, "reflectance_percent": {"450 nm": 69, "550 nm": 75, "633 nm": 75, "650 nm": 75}, "permittivity_at_633_nm": {"ε1": -20, "ε2": 22}, "interband_ε2": {"0.5 eV": 88, "0.75 eV": 58, "1 eV": 61, "1.25 eV": 55, "1.5 eV": 45, "2 eV": 21, "3 eV": 6.1, "5 eV": 5.1}, "plasmonic_quality_−ε1/ε2_at_633_nm": 0.91, "colour_CIELAB": {"L*": 89, "a*": -1, "b*": 4, "C*": 4}, "sunlight_absorbed_by_an_opaque_piece_percent": 28, "daylight_through_a_10_nm_film_percent": 22, "width_of_hyperbolic_range_eV": 0.0, "absorption_of_a_small_sphere_in_water_um2_per_um3": {"400 to 700 nm": 18, "700 to 1350 nm": 2.7}, "mean_interband_ε2_from_800_to_2500_nm": 59}, "ground_state": {"method": "r²SCAN+rVV10", "program": "dft", "energy_above_hull_meV_per_atom": 23, "magnetic_order": "none"}, "notes_on_the_results": {"notes": ["The free electrons' plasma energy is 4.55 eV (5.2 at 21° from a, 4.2 along b and 4.2 at 20° from c). The plasmon is given for light polarised in the direction in which the crystal conducts best. That polarisation's ε₁ first rises through zero at 5.97 eV, but with an ε₂ of 3.7 that is too damped to count as a plasmon. With such a loss a zero counts only if its width is under a fifth of its energy, and this one's width is 5.79 eV. The lowest zero that is sharp, or has little loss, is the plasmon at 17.16 eV.", "Up to 8 eV, the mean ε₂ of the transitions between bands has local peaks of 88 at 0.5 eV and 5.3 at 6.9 eV. For light polarised in the direction in which the crystal conducts best, the ε₂ of the transitions between bands is already over 1 at 0.3 eV, the lowest energy that is looked at, so no onset is given. A clear window, in which it stays under 1 just above the plasmon, is looked for only where the plasmon lies under 5 eV.", "At 633 nm, depending on the polarisation, the reflectance runs from 73 to 78%, a contrast of 5 points.", "The absorption of a small sphere of it in water has no strong, clear peak between 0.5 and 5 eV, but rises to 102 μm² per μm³ by 5 eV. The sphere's plasmon needs ε₁ near −3.5 and a small ε₂.", "From 5.67 eV to 6.77 eV, ε₁ is negative for one polarisation and positive for another, and that is the widest of several such stretches. But to count as hyperbolic it has to be larger in size than ε₂ in both, and no such range is 0.05 eV wide. Within that stretch it comes nearest at 6.29 eV, where ε is −0.56 + 3.9i at 38° from a and 0.71 + 5.0i along b."]}, "run_times": {"this_property": ["r²SCAN+rVV10 single point with independent-particle optics (6 atoms, 336 k-points, 84-point k-mesh for the optics, 101 bands, k·p interpolation between the k-points): 73 s on 4 vCPUs (AMD EPYC)."]}}